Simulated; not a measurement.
{"formula": "SrIn2As2", "space_group": "P6_3/mmc", "property": "relaxed structure and ground state", "method": {"name": "PBE0", "program": "dft", "in_general": "The crystal is relaxed with density functional theory in a plane-wave PAW code, using PBE0, a hybrid functional with a quarter of exact exchange, with spin. DFT starts from a learned potential's guess (PET-MAD or PET-OMat) where that lies near the starting structure, and from the starting structure too where the guess goes far. A few collinear magnetic orders are tried wherever a moment survives, and the relaxation keeps the starting symmetry unless such an order lowers it. All this is at 0 K, for perfectly ordered crystals, without zero-point energy, spin–orbit coupling, a Hubbard U or long-range dispersion forces. Here r²SCAN relaxes each crystal first and searches its magnetic orders. PBE0 then relaxes it again on a coarser k-mesh, and its energy is corrected to the usual mesh by the change that r²SCAN shows between the two. In HSE06, where we tested it, that leaves an error of about 2 meV per atom in an insulator, and up to 20 in a metal. Where both functionals give a crystal no moments and a gap of over 0.15 eV, and r²SCAN shows that the coarser mesh displaces its structure, that is corrected in the same way.", "caveats": ["PBE0 is meant for wide gaps. In our tests, those that it put under 5 eV were 0.5 eV too wide on average, though ZnO's and AgCl's were a little too narrow."]}, "structure": {"cell": {"a": 4.244, "c": 18.214}, "sites": [["Sr", "2a", 0, 0, 0], ["In", "4f", "1/3", "2/3", 0.1733], ["As", "4f", "1/3", "2/3", 0.6092]], "relaxed_in": "PBE0", "starting_structure": "a calculated one from the Materials Project", "before_relaxation": {"space_group": "P6_3/mmc", "cell": {"a": 4.259, "c": 18.205}, "sites": [["Sr", "2a", 0, 0, 0], ["In", "4f", "1/3", "2/3", 0.1731], ["As", "4f", "1/3", "2/3", 0.6088]]}}, "values": {"volume_Å3_per_atom": 28.41, "density_g_per_cm3": 5.46, "formation_energy_eV_per_atom": -0.753, "band_gap_eV": 0.7, "least_direct_gap_eV": 0.7, "magnetic_order": "none"}, "notes_on_the_results": {"notes": ["Relaxed SrIn₂As₂: space group P6_3/mmc, 10 atoms in the primitive cell, 28.41 Å³ per atom, 5.46 g/cm³", "Neighbours: Sr has 6 As at 3.16 Å [SrAs₆ octahedron, angles 85 to 95°]. In has 3 As at 2.71 Å and 1 In at 2.79 Å [InAs₃, with angles of 103°]. As has 3 In at 2.71 Å and 3 Sr at 3.16 Å. The shortest Sr–In distance is 4.00 Å.", "Formation energy: −0.753 eV per atom, from fcc Sr (space group Fm-3m), tetragonal In (space group I4/mmm) and grey As (space group R-3m).", "Magnetism: no moments.", "r²SCAN had relaxed the crystal to 28.51 Å³ per atom.", "Band gap (PBE0): 0.70 eV, direct, at Γ. On this structure r²SCAN's gap is 0.05 eV, and direct. PBE0 is meant for wide gaps. In our tests, those that it put under 5 eV were 0.5 eV too wide on average, though ZnO's and AgCl's were a little too narrow."]}, "run_times": {"this_calculation": ["r²SCAN single point, 6 runs (10 atoms): from 7 s (128 k-points, light settings) to 28 s (432 k-points) on 4 vCPUs, summing to 87 s.", "r²SCAN relaxation (10 atoms, 162 k-points, 5 steps): 21 s on 4 vCPUs (Intel Xeon 6975P-C).", "PBE0 relaxation (10 atoms, 72 k-points, 5 steps): 3.2 min on 16 vCPUs (Intel Xeon).", "r²SCAN single point with band energies (10 atoms, 243 k-points, bands at 96 k-points): 6 s on 16 vCPUs (AMD EPYC).", "r²SCAN single point with band energies, 2 runs (10 atoms, 243 k-points, bands at 3 k-points): 6 to 8 s each on 4 vCPUs (AMD EPYC).", "PBE0 single point (10 atoms, 98 k-points): 28 s on 16 vCPUs (AMD EPYC).", "PBE0 single point with band energies (10 atoms, 98 k-points, bands at 3 k-points): 33 s on 16 vCPUs (AMD EPYC).", "Together these used 77 vCPU-minutes."]}}